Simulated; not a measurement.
{"formula": "PrCoSi", "space_group": "P4/nmm", "property": "plasma frequency and Fermi velocity", "method": {"name": "r²SCAN", "program": "Our DFT code and BoltzTraP2 26.3.1", "known_error": "In our tests on 28 metals, its plasma frequencies missed the measured ones by 13% in the median and were mostly too high, most of all in the magnets Fe and FeSn, at 1.7 and 2.6 times the measured."}, "notes": ["BoltzTraP2 interpolated the bands from 390 irreducible k-points. The sums over the Fermi surface are at 300 K, without spin–orbit coupling, averaged over magnetic domains. The plasma frequency is Drude's, unscreened. All electrons are taken to have one mean free path λ, which isn't calculated. Correlations that make electrons heavier are left out.", "These are the figures of the magnetic order that is given, and can change much with that order.", "The remaining notes are on the crystal's structure and ground state.", "Pr is calculated as trivalent, with its 4f electrons held in the core, so their moment and levels are left out. Its PAW file is pslibrary's, regenerated with an added f projector that was set by agreement with VASP.", "r²SCAN can give a metal moments that are too large, or that the real one lacks, and can choose the wrong order."], "caution": "The crystal's structure or ground state is in some doubt; see the notes after the results.", "values": {"plasma_frequency_eV": 2.24, "rms_fermi_velocity_1e5_m_per_s": 3.5, "resistivity_times_mean_free_path_1e-16_ohm_m2": 37.6, "lowest_plasma_frequency_eV": 1.58, "highest_plasma_frequency_eV": 2.5, "resistivity_times_mean_free_path_along_best_axis_1e-16_ohm_m2": 30.6, "resistivity_times_mean_free_path_along_worst_axis_1e-16_ohm_m2": 68.6}, "structure": {"origin_choice": 2, "cell": {"a": 4.035, "c": 7.185}, "sites": [["Pr", "2c", 0.25, 0.25, 0.3088], ["Co", "2a", 0.75, 0.25, 0], ["Si", "2c", 0.25, 0.25, 0.838]], "relaxed_in": "r²SCAN", "starting_structure": "a calculated one from the Materials Project"}, "ground_state": {"method": "r²SCAN", "program": "our DFT code", "energy_above_hull_meV_per_atom": 0, "magnetic_order_without_4f_moments": "antiferromagnetic"}, "notes_on_the_results": {"notes": ["The plasma frequency is 2.50 eV in the ab plane and 1.58 along c, with a root mean square of 2.24. On their own k-mesh, these sums have 0.30 states per eV and atom at the Fermi level.", "The resistivity times λ is 30.6 × 10⁻¹⁶ Ω m² in the ab plane and 68.6 along c, with a harmonic mean of 37.6.", "The remaining notes are on the crystal's structure and ground state.", "Learned potentials relaxed some other structures of this formula and put them higher, and DFT didn't calculate them, so one may still be lower.", "In its magnetic order, a distortion strains the crystal by up to 0.9%, which is averaged out in the structure that is given."]}, "run_times": {"this_property": ["Our DFT code, r²SCAN single point with band energies, 5 runs (12 atoms, 400 k-points, spin-polarised): from 33 s (bands at 72 k-points) to 43 s (bands at 390 k-points) on 16 vCPUs (AMD EPYC), summing to 3.2 min.", "BoltzTraP2, band interpolation and Boltzmann transport, 3 runs (12 atoms, 16 bands): from 3 s (160 irreducible k-points) to 4 s (390 irreducible k-points) on 4 vCPUs (AMD EPYC), summing to 11 s.", "Together these used 52 vCPU-minutes."]}}